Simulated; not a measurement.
{"formula": "(VO)2F4·3H2O", "space_group": "C2/c", "property": "electric field gradients and quadrupole couplings", "method": {"name": "r²SCAN+U+rVV10 (U = 1 eV on V)", "program": "dft", "known_error": "In our tests on 74 crystals, none a known magnet or with a U, 83 quadrupole couplings lay typically 10% from the measured ones, but small ones can be far off, and in four salts with nearly degenerate d orbitals Fe's Mössbauer splittings were mostly 1.6 to 3 times too large."}, "notes": ["The gradients are for atoms at rest. Vzz is the tensor's principal value of largest size. A coupling is the size of eQVzz/h, for the isotope's tabulated quadrupole moment Q (Stone, IAEA, INDC(NDS)-0833, 2021). A site's number counts its element's sites in the structure's order.", "The gradients are those of the magnetic state, whose order, uneven filling of the orbitals or slight distortion can give a site a gradient or an asymmetry that the structure's symmetry forbids. Where it makes a site's atoms differ, the largest is given. An NQR line leaves out the hyperfine field of that order, which would split it.", "Our tests had no ²H. Where water or a CH₃, NH₃ or NH₄ group turns, a measured coupling is an average, and can be far smaller.", "The remaining notes are on the crystal's structure and ground state.", "r²SCAN+U+rVV10 can choose the wrong magnetic order, or give one to a crystal that really has none.", "A U can give moments to a compound with one d electron that really has none, as it does the metal SrVO₃, and VO₂, whose ions really pair."], "caution": "Some of these results are doubtful; see the notes after them.", "values": {"sites": {"V": {"Vzz_1e21_V_per_m2": 2.42, "asymmetry": 0.16, "Vzz_axis": "towards a neighbouring O", "isotope": "51V", "quadrupole_coupling_size_MHz": 3.04, "highest_NQR_line_MHz": 0.65}, "O1": {"Vzz_1e21_V_per_m2": -12.0, "asymmetry": 0.84, "isotope": "17O", "quadrupole_coupling_size_MHz": 7.44, "highest_NQR_line_MHz": 2.02}, "O2": {"Vzz_1e21_V_per_m2": -2.4, "asymmetry": 0.17, "isotope": "17O", "quadrupole_coupling_size_MHz": 1.49, "highest_NQR_line_MHz": 0.444}, "O3": {"Vzz_1e21_V_per_m2": -13.4, "asymmetry": 0.61, "isotope": "17O", "quadrupole_coupling_size_MHz": 8.27, "highest_NQR_line_MHz": 2.33}, "H1": {"Vzz_1e21_V_per_m2": 3.53, "asymmetry": 0.1, "isotope": "2H", "quadrupole_coupling_size_MHz": 0.244, "highest_NQR_line_MHz": 0.189}, "H2": {"Vzz_1e21_V_per_m2": 2.68, "asymmetry": 0.15, "isotope": "2H", "quadrupole_coupling_size_MHz": 0.185, "highest_NQR_line_MHz": 0.146}, "H3": {"Vzz_1e21_V_per_m2": 3.54, "asymmetry": 0.11, "isotope": "2H", "quadrupole_coupling_size_MHz": 0.244, "highest_NQR_line_MHz": 0.19}, "F1": {"Vzz_1e21_V_per_m2": -6.72, "asymmetry": 0.82}, "F2": {"Vzz_1e21_V_per_m2": 10.1, "asymmetry": 0.27}}}, "structure": {"cell": {"a": 14.178, "b": 4.8, "c": 9.439, "beta": 103.13}, "sites": [["V", "8f", 0.1822, 0.1976, 0.1195], ["O", "4e", 0, 0.795, 0.25], ["O", "8f", 0.0956, 0.3474, 0.1704], ["O", "8f", 0.1031, 0.0642, 0.4743], ["H", "8f", 0.0433, 0.3326, 0.7141], ["H", "8f", 0.0633, -0.0187, 0.383], ["H", "8f", 0.1332, 0.2382, 0.4536], ["F", "8f", 0.1983, 0.4562, 0.9672], ["F", "8f", 0.2085, 0.1252, 0.7446]], "relaxed_in": "r²SCAN+U+rVV10 (U = 1 eV on V)", "starting_structure": "a measured one from the Crystallography Open Database"}, "ground_state": {"method": "r²SCAN+U+rVV10", "program": "dft", "energy_above_hull_meV_per_atom": 0, "magnetic_order": "antiferromagnetic"}, "notes_on_the_results": {"notes": ["By Löwdin's projections, V's d orbitals hold 3.17 electrons, and dxy + dx²−y² − (dxz + dyz)/2 − dz² is +0.23, with z along the axis of Vzz. These counts move charge from anions to cations, so they compare only between sites with like neighbours, and to about 0.03 electron. A positive imbalance makes Vzz more positive, but uneven p orbitals, which aren't counted, often outweigh it.", "Where the asymmetry is near 1, Vzz's sign and axis say little.", "The remaining notes are on the crystal's structure and ground state.", "Its volume ends 6% smaller than in the measured structure from which it began. The calculation leaves out thermal and zero-point expansion.", "The electrons with a U may settle in several states, and this is the lowest that a search found in this cell."]}, "run_times": {"this_property": ["r²SCAN+U+rVV10 single point with electric field gradients (34 atoms, 120 k-points, spin-polarised): 56 s on 16 vCPUs (AMD EPYC).", "r²SCAN+U+rVV10 single point (34 atoms, 120 k-points, spin-polarised): 75 s on 16 vCPUs (AMD EPYC).", "Together these used 35 vCPU-minutes."]}}